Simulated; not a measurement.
{"formula": "MnS2", "space_group": "Pa-3", "property": "relaxed structure and ground state", "method": {"name": "r²SCAN0", "program": "dft", "in_general": "The crystal is relaxed with density functional theory in a plane-wave PAW code, using r²SCAN0, a hybrid of r²SCAN with a quarter of exact exchange, with spin. DFT starts from a learned potential's guess (PET-MAD or PET-OMat) where that lies near the starting structure, and from the starting structure too where the guess goes far. A few collinear magnetic orders are tried wherever a moment survives, and the relaxation keeps the starting symmetry unless such an order lowers it. All this is at 0 K, for perfectly ordered crystals, without zero-point energy, spin–orbit coupling, a Hubbard U or long-range dispersion forces. Here r²SCAN relaxes each crystal first and searches its magnetic orders. r²SCAN0 then relaxes it again on a coarser k-mesh, and its energy is corrected to the usual mesh by the change that r²SCAN shows between the two. In HSE06, where we tested it, that leaves an error of about 2 meV per atom in an insulator, and up to 20 in a metal. Where both functionals give a crystal no moments and a gap of over 0.15 eV, and r²SCAN shows that the coarser mesh displaces its structure, that is corrected in the same way."}, "caution": "Some of these results are doubtful; see the notes after them.", "values": {"volume_Å3_per_atom": 19.03, "density_g_per_cm3": 3.46, "formation_energy_eV_per_atom": -0.909, "band_gap_eV": 3.44, "least_direct_gap_eV": 3.62, "magnetic_order": "antiferromagnetic", "net_spin_moment_μB_per_formula_unit": 0.0, "largest_atomic_spin_moment_μB": 4.49}, "structure": {"cell": {"a": 6.113}, "sites": [["Mn", "4a", 0, 0, 0], ["S", "8c", 0.4022, 0.4022, 0.4022]], "relaxed_in": "r²SCAN0", "starting_structure": "a measured one from the Crystallography Open Database", "before_relaxation": {"space_group": "Pa-3", "cell": {"a": 6.097}, "sites": [["Mn", "4a", 0, 0, 0], ["S", "8c", 0.4012, 0.4012, 0.4012]]}}, "measured": ["The calculation began from the structure of COD 9008044 (Zeitschrift fur Kristallographie 89 182 1934)."], "notes_on_the_results": {"notes": ["Relaxed MnS₂: space group Pa-3, 12 atoms in the primitive cell, 19.03 Å³ per atom, 3.46 g/cm³", "Neighbours: Mn has 6 S at 2.60 Å [MnS₆ octahedron, angles 87 to 93°]. S has 1 S at 2.07 Å and 3 Mn at 2.60 Å.", "Formation energy: −0.909 eV per atom, from antiferromagnetic δ-Mn (space group Im-3m, not its usual form) and orthorhombic S₈ (space group Fddd).", "Magnetism: antiferromagnetic, with no net moment. Spins are opposed in 2/3 of the Mn–Mn pairs at 4.32 Å and in 1/3 at 6.11 Å. The moments within atomic spheres, whose radii are about 0.4 of each atom's shortest bond and so grow with it, are Mn ±4.49 μB. r²SCAN searched the magnetic orders from seven collinear starts, and its best with opposed spins was then relaxed in r²SCAN0, as were parallel spins. In r²SCAN0 it lies 50 meV per Mn below them. In r²SCAN itself, the best order with opposed spins lies 115 meV per Mn below parallel spins.", "This order shifts atoms by up to 0.01 Å, which is averaged out in the structure above.", "r²SCAN had relaxed the crystal to 18.51 Å³ per atom.", "Band gap (r²SCAN0): 3.44 eV, indirect. The least direct gap is 3.62 eV. That is in the zone of the magnetic cell, which is twice as large as the crystal's primitive cell and folds its bands. On this structure r²SCAN's gap is 1.24 eV, and its least direct gap is 1.44 eV."]}, "run_times": {"this_calculation": ["The learned potential PET-OMat, first guess at the structure, which DFT may not use (12 atoms): 10 s on 4 vCPUs (Intel Xeon).", "r²SCAN single point, 15 runs (spin-polarised): from 7 s (12 atoms, 32 k-points) to 77 s (24 atoms, 32 k-points, light settings) on 4 vCPUs, summing to 7.4 min.", "r²SCAN single point, 4 runs (spin-polarised): from 14 s (24 atoms, 32 k-points, light settings) to 30 s (24 atoms, 128 k-points) on 16 vCPUs, summing to 92 s.", "r²SCAN relaxation, 3 runs (spin-polarised): from 10 s (12 atoms, 5×5×5 k-mesh, 4 steps) to 67 s (12 atoms, 5×5×5 k-mesh, 5 steps) on 16 vCPUs (AMD EPYC), summing to 2.0 min.", "r²SCAN0 single point, 4 runs (spin-polarised): from 56 s (12 atoms, 32 k-points) to 15 min (24 atoms, 16 k-points) on 16 vCPUs, summing to 23 min.", "PBEsol+U single point, 2 runs (spin-polarised): 5 s (12 atoms, 3×3×3 k-mesh) and 9 s (24 atoms, 8 k-points) on 4 vCPUs.", "r²SCAN0 relaxation, 2 runs (spin-polarised): 1.8 min (12 atoms, 32 k-points, 4 steps) and 14 min (24 atoms, 16 k-points, 5 steps) on 16 vCPUs (AMD EPYC).", "r²SCAN single point with band energies, 3 runs (24 atoms, 100 k-points, spin-polarised): from 43 s (bands at 36 k-points) to 63 s (bands at 51 k-points) on 16 vCPUs (AMD EPYC), summing to 2.8 min.", "r²SCAN0 single point with band energies (24 atoms, 18 k-points, bands at 4 k-points, spin-polarised): 4.7 min on 16 vCPUs (AMD EPYC).", "Together these used 14 vCPU-hours."]}}